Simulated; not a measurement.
{"step": "Ta(NH)F3* → TaNF3* + H*", "face": "ε-TaN(10-11)", "about": "Part of a network of reactions for the thermal atomic layer deposition of TaN on itself. The slab was cut from the crystal at rev-vdW-DF2's lattice (a = 5.210, c = 2.913 Å), and is 9.2 Å thick, with its lowest 58% of atoms held and N outermost. In rev-vdW-DF2 it had the lowest surface energy of 12 endings with the film's own formula, of 4 low-index faces that aren't polar, each in its smallest cell. In rev-vdW-DF2's tests of this slab with Cl, CO and an adatom, a finer k-mesh than the energies' moved an energy of adsorption by up to 0.02 eV (0.7%), a wider cell (where the site was the same) by 0.006 eV (0.3%), and more held layers by 0.03 eV (1.1%), where the percentages are of those energies' mean size. Vibrations are taken on a rigid slab, so by the reduced mass the stretch of a bond to one of its N, other than H's, can be a quarter or more too low. The film is taken to be this form of the crystal, though it may grow in another, or be amorphous.", "method": "Plane-wave PAW DFT in our DFT code. rev-vdW-DF2 made the structures and vibrations, from starts that learned potentials proposed, and r²SCAN+rVV10, optB88-vdW and RPBE are single points on those structures. optB88-vdW is close kin to rev-vdW-DF2, so their agreement shows little, and RPBE has no dispersion, so it binds large fragments too weakly. A star marks what is adsorbed. Each fragment is alone in its cell on a clean face, where a film that grows is crowded and rough. Energies are electronic, with no zero-point energy unless they say so. The slab is Ta48N48, with its lowest 56 atoms held, in a cell of 1.12 nm² by 25 Å, with a dipole correction. Its k-mesh is 2×2 shifted for structures and 3×3 shifted for energies, which are extrapolated from a Gaussian smearing of 0.2 eV. Each energy had a search for lower electronic states. rev-vdW-DF2's also tested for a magnet, and the other methods have spin only where it found one. Wavenumbers are with the slab held still, so by the reduced mass the stretch of a bond to one of its atoms is too low, by up to about half where that atom is much the lighter. Reactants and products are each at their lowest found, and apart, from runs that aren't among those timed here. Atoms count as bonded within 1.22 times the sum of their covalent radii plus 0.1 Å, and hollows of different stacking aren't told apart.", "search": "The learned potential PET-MAD began 18 scans and 40 guesses with the bonds half made, and refined the lowest, which it also tried at 24 other places. Another learned potential climbed from 32 copies of the lowest tops. DFT tried 1 of the lowest paths, and a lower one may exist. Moves between sites and conformers are taken to be faster than the step. One calculator jumped between all these structures, which is the likely cause of any warning on its trajectory's energy.", "known_errors": ["Against 15 barriers of small molecules on Ru, Rh, Ir and NiAl, derived from measurements (three are those of functionals that match molecular beams, one of them RPBE), the mean absolute error was 0.41 eV (46% of the mean size) in rev-vdW-DF2, 0.50 (55%) in r²SCAN+rVV10, 0.35 (39%) in optB88-vdW and 0.16 (18%) in RPBE. On average rev-vdW-DF2 put the 7 from the gas 0.56 eV (77%) too low, the 5 splittings on the surface 0.29 eV (31%) too low and the 3 recombinations 0.28 eV (22%) too high. In rev-vdW-DF2, 29 differences between them of over 0.2 eV (0.87 on average) were 58% off, and 86% had the right sign. So rev-vdW-DF2 missed our pass mark (0.2 eV and 25%, with differences under 50% off and 85% right in sign). RPBE met it. Trends between faces are barely tested. No measured case had a halogen, a precursor or a large ligand, or was on Mo or a silicide.", "In all 26 whole reactions that were checked against tabulated enthalpies (of metal halides, carbonyls and RuO₄), all four methods put the way from the gaseous precursor to the film too far uphill, by a mean 1.6 to 1.9 eV a molecule (47% to 57% of the mean size). Their spread doesn't show this error, and how it's shared among the steps is unknown.", "A random 162 steps were searched again on PET-MAD alone, about three times as hard and from another seed. In rev-vdW-DF2 its top was over 0.1 eV lower (about 14% of a typical barrier) in 24, and that much higher in 11. Only 10 of the lower ones were converged saddles that lead to the products, and those were at most 0.5 eV lower.", "As a test of the program alone, VASP made r²SCAN+rVV10 single points on the same structures for 1099 steps of smaller fragments without spin. Its barriers differed from our DFT code's by a mean 0.004 eV (0.6% of their mean size), and by at most 0.03."], "outcome": "The top is a saddle that was converged on DFT's forces, with a negative curvature along its mode. DFT relaxations from its two sides gave the structures before and after it. Those could stop at 0.05 eV/Å, so either may be a shelf and no true minimum.", "top_above_the_reactants_eV": {"rev-vdW-DF2": 0.85, "r²SCAN+rVV10": 0.92, "optB88-vdW": 0.92, "RPBE": 1.22, "range": "0.37 eV, 38% of their mean size (0.07 eV without RPBE)"}, "reaction_energy_eV": {"rev-vdW-DF2": -0.79, "r²SCAN+rVV10": -0.84, "optB88-vdW": -0.79, "RPBE": -0.44, "range": "0.40 eV, 56% of their mean size (0.05 eV without RPBE)", "signs": "agree"}, "rates": {"about": "By transition-state theory, at kT/h over the highest in free energy of the top and the two sides, with no tunnelling, diffusion or count of equivalent paths. Where two fragments meet, a constant is per site, and is to be multiplied by both coverages. The adsorbate's atoms vibrate harmonically on a rigid slab, with imaginary modes and those under 50 cm⁻¹ raised to that, which understates the entropy of what is loosely bound.", "°C": [200, 300, 400], "forward": {"rev-vdW-DF2_zero_point_change_to_the_top_eV": -0.18, "rev-vdW-DF2_prefactor_over_the_top_at_300_°C_per_s": "6.6e+12", "log10_rate_constant_per_s": {"rev-vdW-DF2": [5.6, 6.9, 7.9], "r²SCAN+rVV10": [5.0, 6.4, 7.4], "optB88-vdW": [4.9, 6.3, 7.3], "RPBE": [1.7, 3.7, 5.1], "range": [3.9, 3.2, 2.8], "range_without_RPBE": [0.7, 0.6, 0.6]}}, "backward": {"rev-vdW-DF2_zero_point_change_to_the_top_eV": -0.07, "rev-vdW-DF2_prefactor_over_the_top_at_300_°C_per_s": "7.6e+12", "log10_rate_constant_per_s": {"rev-vdW-DF2": [-3.9, -0.9, 1.2], "r²SCAN+rVV10": [-5.1, -1.9, 0.3], "optB88-vdW": [-4.6, -1.5, 0.7], "RPBE": [-4.1, -1.1, 1.0], "range": [1.2, 1.0, 0.9], "range_without_RPBE": [1.2, 1.0, 0.9]}}}, "in_rev-vdW-DF2": {"apart": {"Ta(NH)F3*": "Ta to 1 N and 4 Ta; F to 1 Ta; N to 2 Ta", "TaNF3*": "Ta to 2 N and 4 Ta; F to 1 Ta (×2); N to 2 Ta", "H*": "H to 2 Ta"}, "along_the_path": {"before": {"eV_against_the_top_on_the_structures_mesh": -0.63, "parting_N5–H6_Å": 1.03, "bonded": "Ta to 2 N and 4 Ta; F to 1 Ta (×2); N to 2 Ta"}, "top": {"eV_against_the_top_on_the_structures_mesh": 0.0, "parting_N5–H6_Å": 1.4, "bonded": "Ta to 2 N and 4 Ta; F to 1 Ta (×2); N to 2 Ta; H to 1 Ta"}, "after": {"eV_against_the_top_on_the_structures_mesh": -0.93, "parting_N5–H6_Å": 2.34, "bonded": "Ta to 2 N and 4 Ta; F to 1 Ta (×2); N to 2 Ta; H to 2 Ta"}}, "at_the_top": {"bonds_to_the_slab_Å": {"Ta1–N(s)": [2.08, 2.17], "Ta1–Ta(s)": [2.78, 3.3, 3.33, 3.47], "F2–Ta(s)": [2.05], "F3–Ta(s)": [2.28], "N5–Ta(s)": [2.12, 2.19], "H6–Ta(s)": [2.08]}, "own_bonds_Å": {"Ta1–F2": 2.22, "Ta1–F3": 2.03, "Ta1–F4": 1.89, "Ta1–N5": 2.0}, "bader_charge_e": -0.99, "bader_charges_e": {"Ta1": 2.58, "F2": -0.74, "F3": -0.72, "F4": -0.65, "N5": -1.36, "H6": -0.1}, "work_function_eV": {"clean": 4.28, "with_it": 4.87}, "d_band_centre_of_the_bonded_atoms_when_clean_eV": 0.92, "largest_move_of_a_slab_atom_Å": 0.15, "wavenumbers_cm-1": "1344i 81 104 122 134 148 171 220 264 303 412 422 440 491 624 635 919 1134", "structure_Å": "Ta1 0.00 0.00 1.14; F2 2.18 -0.25 1.46; F3 0.73 1.88 1.37; F4 -0.26 -0.66 2.89; N5 -1.72 0.88 0.62; H6 -2.65 -0.11 0.27; Ta(s) -1.30 -0.08 -1.31; Ta(s) 0.73 2.56 -0.80; Ta(s) 0.68 -2.73 -0.89; N(s) 0.77 0.47 -0.83; Ta(s) 2.92 -0.10 -0.45; N(s) -0.77 -1.65 0.12; Ta(s) -2.46 2.53 -0.48"}}, "run_times": ["a search for a fragment's poses with the learned potential PET-MAD (102 atoms): 663 s on 16 vCPUs (Intel Xeon).", "a search for a step's saddles with the learned potential PET-MAD (102 atoms): 943 s on 16 vCPUs (AMD EPYC).", "rev-vdW-DF2 search for a saddle and its ends in our DFT code, with the learned potential PET-MAD choosing the steps (102 atoms): 913 s on 16 vCPUs (Intel Xeon).", "rev-vdW-DF2 relaxation of a slab in our DFT code (96 atoms): 72 s on 16 vCPUs (AMD EPYC).", "rev-vdW-DF2 single point on a slab in our DFT code, with a search for lower electronic states, 3 runs (96 to 102 atoms): 51 to 1,028 s each on 16 vCPUs (Intel Xeon).", "r²SCAN+rVV10 single point on a slab in our DFT code, with a search for lower electronic states, 2 runs (96 to 102 atoms): 514 to 830 s each on 16 vCPUs (Intel Xeon).", "optB88-vdW single point on a slab in our DFT code, with a search for lower electronic states, 2 runs (96 to 102 atoms): 78 to 248 s each on 16 vCPUs (AMD EPYC, Intel Xeon).", "RPBE single point on a slab in our DFT code, with a search for lower electronic states, 2 runs (96 to 102 atoms): 81 to 153 s each on 16 vCPUs (AMD EPYC, Intel Xeon).", "searches for saddles and their ends with a learned potential, and not DFT (102 atoms): 21 s on one shared H100.", "rev-vdW-DF2 force constants of an adsorbate by finite differences in our DFT code (102 atoms): 901 s on 16 vCPUs (AMD EPYC)."]}